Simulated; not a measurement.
{"formula": "CuSbAs2", "space_group": "I-42d", "property": "Seebeck coefficient against doping and temperature", "of": {"carriers": "electrons"}, "method": {"name": "Boltzmann equation at a constant relaxation time, on HSE06's bands with spin–orbit coupling, as our own script fitted them to its levels and r²SCAN's", "program": "The DFT code and BoltzTraP2 26.3.1", "known_error": "In our tests on five undoped semimetals at 300 K, it had the wrong sign in two, and missed the measured coefficients by 8 to 79 μV/K, while it gave another, Fe₂VAl, a false gap of about 1 eV. In later tests with the DFT code on ScAs and WSi₂, whose bands overlap by over 1 eV, it had the right signs, and missed their small coefficients by up to 7 μV/K. Our only test on a doped crystal whose bands overlap by over 0.1 eV in r²SCAN was Cu₃SbSe₄, which is really a semiconductor, and there it missed measured coefficients by up to 370 μV/K."}, "notes": ["BoltzTraP2 interpolated the bands from 522 k-points that symmetry leaves distinct, and misses further points near the edges by about 2 meV.", "Each mass is that of one parabolic band with as many electrons and the same conductivity or Seebeck coefficient. Those are of the electrons alone, and count the undoped crystal's own among them.", "The values without an axis are for grains of all orientations side by side.", "While one sign of carrier conducts, the coefficient depends on how the relaxation time changes with energy, and not on its length. The second set of values has scattering in proportion to the density of states, which in doped crystals missed measurements by more, nearly always falling short, and sometimes had the wrong sign. Among undoped semimetals it had the measured sign in CoSi, NbP, NbAs, TaAs and ScAs, but on r²SCAN's bands not in Fe₂VAl.", "Doping only moves the Fermi level in the static crystal's bands, which is crude at 10²¹ per cm³. Phonon drag and polarons are left out, and whether the crystal can be so doped or so heated isn't calculated."], "caution": "Some of these results are doubtful; see the notes after them.", "values": {"net_doping_per_cm3": [1e+18, 1e+19, 1e+20, 1e+21], "seebeck_coefficient_microvolt_per_K": {"300 K": [-15, -43, -90, -37], "600 K": [-15, -41, -138, -71], "900 K": [-13, -28, -128, -101]}, "seebeck_coefficient_with_scattering_by_density_of_states_microvolt_per_K": {"300 K": [-6, -12, -31, 0], "600 K": [10, 3, -37, -1], "900 K": [18, 14, -19, -9]}, "seebeck_coefficient_by_axis_microvolt_per_K": {"a": {"300 K": [-4, -33, -91, -40], "600 K": [-3, -29, -138, -76], "900 K": [-3, -18, -126, -108]}, "c": {"300 K": [-36, -61, -88, -32], "600 K": [-40, -64, -137, -61], "900 K": [-33, -47, -132, -85]}}, "conductivity_over_relaxation_time_1e18_per_ohm_m_s": {"300 K": [3.2, 3.4, 11, 89], "600 K": [6.1, 6.2, 12, 85], "900 K": [11, 11, 15, 78]}, "conductivity_over_relaxation_time_by_axis_1e18_per_ohm_m_s": {"a": {"300 K": [3.1, 3.2, 10, 89], "600 K": [6.0, 6.1, 11, 85], "900 K": [11, 11, 14, 79]}, "c": {"300 K": [3.3, 3.6, 12, 91], "600 K": [6.2, 6.4, 13, 85], "900 K": [11, 11, 15, 76]}}, "undoped_seebeck_coefficient_microvolt_per_K": {"300 K": -12, "600 K": -13, "900 K": -11}, "undoped_seebeck_coefficient_with_scattering_by_density_of_states_microvolt_per_K": {"300 K": -5, "600 K": 11, "900 K": 19}, "undoped_seebeck_coefficient_by_axis_microvolt_per_K": {"a": {"300 K": -1, "600 K": 0, "900 K": -1}, "c": {"300 K": -33, "600 K": -37, "900 K": -32}}, "undoped_conductivity_over_relaxation_time_1e18_per_ohm_m_s": {"300 K": 3.2, "600 K": 6.1, "900 K": 11}, "undoped_conductivity_over_relaxation_time_by_axis_1e18_per_ohm_m_s": {"a": {"300 K": 3.1, "600 K": 6.0, "900 K": 11}, "c": {"300 K": 3.2, "600 K": 6.2, "900 K": 11}}, "undoped_carriers_of_each_sign_per_cm3": {"300 K": 1.2e+19, "600 K": 2.7e+19, "900 K": 5.3e+19}, "fermi_level_above_the_conduction_band_bottom_eV": {"300 K": [0.05, 0.07, 0.18, 0.44], "600 K": [0.05, 0.06, 0.15, 0.43], "900 K": [0.04, 0.05, 0.12, 0.4]}, "conductivity_mass_in_electron_masses": {"300 K": [0.19, 0.2, 0.26, 0.31], "600 K": [0.24, 0.24, 0.26, 0.33], "900 K": [0.27, 0.27, 0.28, 0.36]}, "seebeck_mass_in_electron_masses": {"300 K": [0.3, 0.33, 0.7, 1.2], "600 K": [0.55, 0.57, 0.75, 1.2], "900 K": [0.78, 0.79, 0.87, 1.2]}, "highest_power_factor_over_relaxation_time_1e10_W_per_m_K2_s": {"300 K": 13, "600 K": 44, "900 K": 80}, "doping_at_that_power_factor_per_cm3": {"300 K": 8e+20, "600 K": 8e+20, "900 K": 9e+20}, "seebeck_coefficient_at_that_power_factor_microvolt_per_K": {"300 K": -41, "600 K": -78, "900 K": -107}, "with_a_coefficient_of_at_least_100_microvolt_per_K": {"highest_power_factor_over_relaxation_time_1e10_W_per_m_K2_s": {"600 K": 41}, "doping_at_that_power_factor_per_cm3": {"600 K": 4e+20}, "seebeck_coefficient_at_that_power_factor_microvolt_per_K": {"600 K": -100}}, "overlap_of_these_bands_eV": 0.09}, "structure": {"cell": {"a": 5.745, "c": 11.568}, "sites": [["Cu", "4a", 0, 0, 0], ["Sb", "4b", 0, 0, 0.5], ["As", "8d", 0.2059, 0.25, 0.125]], "relaxed_in": "r²SCAN+rVV10", "starting_structure": "a calculated one from the Alexandria database"}, "ground_state": {"method": "r²SCAN+rVV10", "program": "dft", "energy_above_hull_meV_per_atom": 67, "magnetic_order": "none"}, "notes_on_the_results": {"notes": ["The bands are r²SCAN's, corrected by a fit to HSE06's own levels at 51 k-points. Near the edges the fit misses a point that is left out of it by about 19 meV, on average.", "The bands have an overlap of 0.09 eV, against an overlap of 0.38 eV in r²SCAN with spin–orbit coupling. A narrow gap or an overlap can change much with the method, and these results with it. HSE06 was made self-consistent on a thin k-mesh, which can widen a narrow gap by about 0.05 eV.", "Within 0.3 eV of their bottom, the conduction bands have minima at a point near k = (0.49, 0.47, 0.01) (4 valleys, in one spin–orbit branch), at a point near k = (0.47, 0.47, 0) (4 valleys, in one spin–orbit branch, 0.07 eV higher) and at Γ (one valley, 0.12 eV higher). Here k is in the reciprocal axes of the conventional cell. Near the valence band's top the fit misses one of HSE06's own levels by 36 meV. Valleys with a barrier of under 15 meV between them count as one. Where the coupling parts the spins, a valley that is named for a point may lie beside it.", "If the real crystal has a gap, even HSE06 may leave it too narrow or closed, since the structure was relaxed without one, which can move the bonds that set it.", "The undoped crystal's own electrons and holes change the coefficient by 10 μV/K or more up to 10¹⁹ per cm³ at 300 K, up to 10²⁰ at 600 K and up to 10²⁰ at 900 K, and the second set's often at heavier doping and lower temperature too. Those values hang on the overlap, and on giving electrons and holes the same relaxation time.", "The undoped values hang on the overlap, and the coefficient above all on the assumption that electrons and holes have the same relaxation time. At 600 and 900 K the two sets disagree even in its sign, so the bands alone don't settle it.", "The highest power factor is sought among the dopings of 10¹⁷ to 10²¹ per cm³ that give the coefficient the carriers' own sign, and leave the Fermi level within 0.5 eV of the overlap. At 300 and 600 K its coefficient is under 100 μV/K in size, so the carriers' own conduction of heat would leave a poor thermoelectric."]}, "run_times": {"this_property": ["r²SCAN single point, 2 runs (8 atoms): 6 s (75 k-points) and 17 s (432 k-points) on 4 vCPUs (AMD EPYC).", "r²SCAN single point with band energies, 3 runs (8 atoms, 245 k-points): from 13 s (bands at 10 k-points) to 29 s (bands at 105 k-points) on 4 vCPUs (AMD EPYC), summing to 56 s.", "r²SCAN single point with band energies (8 atoms, 245 k-points, bands at 336 k-points): 22 s on 16 vCPUs (AMD EPYC).", "r²SCAN+SOC single point with band energies, 12 runs (8 atoms, 245 k-points): from 15 s (bands at 5 k-points) to 44 s (bands at 84 k-points) on 16 vCPUs (AMD EPYC), summing to 6.7 min.", "Gaussian-process model of a hybrid's correction to the bands, 4 runs: 2 to 4 s each on 4 vCPUs, summing to 12 s.", "HSE06+SOC single point with band energies, 3 runs (8 atoms, 16 k-points, light settings): from 2.0 min to 2.4 min (both of those: bands at 14 k-points) on 16 vCPUs (AMD EPYC), summing to 6.5 min.", "BoltzTraP2, band interpolation and Boltzmann transport (8 atoms, 16 bands, 522 irreducible k-points): 16 s on 4 vCPUs (AMD EPYC).", "BoltzTraP2, band interpolation and search for valleys (8 atoms, 16 bands, 522 irreducible k-points): 13 s on 4 vCPUs (AMD EPYC).", "Together these used 3.8 vCPU-hours."]}}